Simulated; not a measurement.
{"formula": "CaFe4Sb12", "space_group": "Im-3", "property": "sound speeds, the Debye temperature, and rough estimates of the thermal conductivity", "method": {"name": "Christoffel's equation for sound, starting from the crystal as relaxed in AM05", "program": "VASP 6.6.1", "run_in": "AM05", "by_quantity": ["Debye temperature, longitudinal speed of sound, transverse speed of sound: AM05, from the elastic constants"], "in_general": "The elastic constants, from strained cells in the ground state's own method, give the speeds and the Debye temperature. Cahill's model gives the conductivity of a glass, and Slack's formula a rough one for the crystal, with no scattering calculated and the anharmonicity guessed from Poisson's ratio. In our test on 51 measured crystals, with r²SCAN's elastic constants, Slack's was typically off by a factor of 2.6, either way. The ground state's own program gives the stresses. Our own scripts fit the elastic constants to them, and apply the published formulas."}, "values": {"longitudinal_sound_speed_of_a_polycrystal_in_km/s": 4.6, "shear_sound_speed_of_a_polycrystal_in_km/s": 2.59, "Debye_mean_of_the_sound_speeds_in_km/s": 2.86, "highest_sound_speed_in_any_direction_in_km/s": 5.04, "lowest_sound_speed_in_any_direction_in_km/s": 2.27, "acoustic_impedance_of_a_polycrystal_in_MRayl": 35.5, "Debye_temperature_from_the_elastic_constants_in_K": 304, "least_lattice_thermal_conductivity_at_300_K_by_Cahill's_model_in_W/(m_K)": 0.65, "lattice_thermal_conductivity_at_300_K_by_Slack's_formula_in_W/(m_K)": null}, "structure": {"cell": {"a": 9.054}, "sites": [["Ca", "2a", 0, 0, 0], ["Fe", "8c", 0.25, 0.25, 0.25], ["Sb", "24g", 0, 0.1624, 0.3344]], "relaxed_in": "AM05", "starting_structure": "a calculated one from the Materials Project"}, "notes_on_the_results": {"notes": ["Sound, from the elastic constants by VASP's AM05: in a polycrystal 4.60 km/s lengthwise and 2.59 in shear, from a bulk modulus of 94.1 GPa, a shear modulus of 51.9 GPa and a density of 7.72 g/cm³. Its acoustic impedance is 35.5 MRayl.", "The three waves' speeds in km/s are 5.04, 2.27 and 2.27 along a. Over all directions they range from 2.27 to 5.04.", "Debye temperature: 304 K, from a mean speed of 2.86 km/s, which is over the single crystal's directions and weights the slowest waves most.", "Cahill's model gives 0.65 W/(m K) at 300 K for the conductivity that its lattice would have as a glass, which is roughly the least that it could have.", "In AM05 it is a metal, whose electrons carry and scatter heat, so Slack's estimate is left out."]}, "run_times": {"this_calculation": ["The learned potential PET-OMat, finite-difference Hessian to precondition DFT's relaxation, 3 runs (17 atoms): 12 to 13 s each on 4 vCPUs (AMD EPYC), summing to 37 s.", "VASP, AM05 relaxation in a fixed cell for the elastic constants, 3 runs (17 atoms, 8×8×8 k-mesh, spin-polarised, 4 steps): 20 min to 4.0 h each on 32 vCPUs, summing to 7.8 h.", "Together these used 250 vCPU-hours."]}}